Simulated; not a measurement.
{"material": "amorphous SiO₂/largely crystalline HfO₂ with an oxide layer of 75% Pb and 25% Th", "family": "dipole layers between amorphous silica and largely crystalline hafnia", "design": {"dopant": "Pb", "codopant": "Th", "share": 25}, "added_cations_1e14_per_cm2": {"Pb": 5.44, "Th": 1.81}, "method": "Learned potentials made this structure. NEP89 quenched the two films, and PET-MAD relaxed them, and then, with every mass set to 25 u, melted the middle of the stack at 5000 K, held it at 3200 K for 4.5 ps, cooled it to 1400 K in 9 ps and then to 100 K, and relaxed it. r²SCAN at 500 eV (PAW, Γ point, dipole correction) then relaxed it for up to 12 steps, towards 0.12 eV/Å. Atoms tagged 0 stayed where the potentials put them, and those tagged 2 moved as one body. The undoped stacks' and crystalline oxides' values were calculated beforehand in the DFT code, with the same PAW files. A threshold shift is the vacuum step of a blank, which is the same stack with a layer of HfO₂, less this stack's.", "check_against_measurements": "This method missed its check: for six elements, differences between mean shifts were 0.32 V off, where 0.25 was allowed and predicting no change gives 0.44. That supports a large change's direction, and not its size. The other quantities are unchecked. No measured shift was compared for Pb. No measured shift was compared for Th.", "limits": "There is no silicon channel, gate metal or fixed charge, and the layer was put at the interface by hand. The potentials have no explicit long-range electrostatics. PET-MAD's energies favour large dipoles more than r²SCAN's do, so it probably exaggerates differences between layers. The slab's free faces can set its gap. The melt's height is fixed by an assumed volume for each oxide, which the added thickness mostly repeats.", "note": "This is one small glass. Its step scatters from glass to glass by 0.6 to 1.2 V, depending on the layer, so only the mean of many is a prediction. A state's shares are as the DFT code divides it among the atoms, and another division would give other shares.", "zero_of_the_shifts": "The blank only adds HfO₂ to HfO₂, which should shift nothing, yet its vacuum step lies 0.26 ± 0.05 V from that of the stack with no layer, for an unknown cause. So the zero of these shifts is unsure by about that much, and those from the blank were mostly more negative than the measured ones.", "threshold_shift_of_all_cells_V": {"mean": -0.705, "standard_error": 0.078, "cells": 128, "mean_from_the_stack_with_no_layer": -0.44}, "r2SCAN": {"vacuum_step_hafnia_less_silica_eV": -1.311, "slab_gap_eV": 2.581, "highest_filled_state_shares": {"O": 0.72, "Si": 0.01, "Hf": 0.02, "Pb": 0.24, "Th": 0.01}, "lowest_empty_state_shares": {"O": 0.31, "Si": 0.0, "Hf": 0.03, "Pb": 0.64, "Th": 0.02}, "threshold_shift_V": 0.209, "largest_force_left_eV_per_angstrom": 0.092, "dopants": {"Pb": {"effective_coordination_number": 3.27, "oxygen_bond_angstrom": 2.293, "share_of_its_oxygens_on_Si": 0.25, "share_of_its_oxygens_on_Hf": 0.56}, "Th": {"effective_coordination_number": 6.28, "oxygen_bond_angstrom": 2.339, "share_of_its_oxygens_on_Si": 0.0, "share_of_its_oxygens_on_Hf": 0.73}}, "Si_O_Si_bridges": 46, "oxygens_on_one_Si": 4, "O_O_bonds": 0}, "structure_from_the_learned_potentials": {"cell_angstrom": [10.5, 10.5, 30.0], "elements": "O Si O Si O O Si Si O Si O Si O O O O Si O O O O Si Si O O O Si O O O O O Si O O O O Si O O O O Si O O Si Si Si O O O Si O O Si O O O O O O Si Si O O O O O Si Si Si Si O O O O O Hf O Hf O Hf O O O O Hf O O O Hf O O O Hf Hf O O O O O Hf O O O Hf O O O O O Hf Hf Hf Hf Hf Hf O O Hf O O O O Hf Hf O Hf O O Hf O Hf O O O O Hf Hf Hf O O O O O O O Pb O O Pb O Pb Th Pb Th O Pb O O Pb O", "tags": "110001111000001110101000011001101010100010010100000011001001111111111100121211121111221212211211111221221222122112122122212212122222111122121211111111111111111111", "positions_angstrom": [[2.086, 10.301, 13.304], [6.822, 2.177, 11.333], [5.775, 4.204, 5.669], [0.482, 7.724, 6.312], [7.397, 4.171, 7.679], [2.845, 3.842, 10.145], [5.517, 10.353, 10.877], [4.527, 7.794, 11.788], [6.972, 3.594, 12.134], [7.151, 4.893, 6.232], [1.87, 5.605, 8.548], [2.647, 4.184, 8.558], [4.549, 8.046, 6.57], [10.038, 4.964, 7.544], [6.855, 2.517, 9.752], [7.364, 5.184, 10.164], [6.488, 6.492, 9.87], [0.224, 9.252, 5.768], [7.588, 7.691, 9.86], [6.677, 8.81, 7.683], [5.528, 1.281, 11.666], [1.114, 0.074, 6.22], [10.056, 5.0, 5.912], [2.691, 8.866, 8.473], [0.391, 0.531, 7.589], [0.977, 4.655, 11.903], [2.392, 3.872, 11.715], [0.072, 7.45, 7.888], [1.223, 1.496, 5.439], [10.17, 5.916, 10.026], [0.135, 1.299, 12.285], [8.544, 4.627, 5.408], [2.919, 9.463, 9.96], [0.797, 4.043, 5.432], [2.443, 2.296, 12.155], [3.434, 2.932, 5.723], [6.855, 10.182, 9.987], [5.918, 7.465, 7.201], [4.088, 4.281, 7.822], [10.306, 6.548, 5.43], [5.016, 7.843, 16.262], [8.363, 1.619, 7.774], [0.286, 5.98, 8.568], [9.268, 3.365, 10.951], [2.669, 10.062, 6.274], [8.148, 4.482, 11.377], [9.507, 0.617, 8.396], [7.537, 9.067, 9.029], [5.611, 6.534, 8.493], [2.092, 7.518, 6.26], [8.942, 9.605, 8.501], [4.738, 3.371, 6.626], [8.091, 1.274, 11.812], [9.915, 1.148, 9.839], [7.131, 2.637, 8.163], [1.788, 3.089, 7.686], [8.669, 5.322, 16.566], [5.706, 2.26, 7.396], [6.842, 6.506, 6.264], [6.696, 4.817, 14.667], [4.297, 10.317, 9.846], [9.52, 1.778, 11.238], [3.289, 5.991, 13.837], [5.431, 6.677, 11.066], [3.342, 4.751, 12.734], [3.216, 8.173, 10.92], [5.394, 9.171, 11.984], [1.878, 10.49, 10.674], [1.707, 0.807, 12.122], [10.486, 5.931, 11.622], [1.808, 2.898, 6.048], [3.081, 8.616, 6.908], [0.446, 7.378, 12.044], [2.048, 9.037, 24.588], [2.05, 2.777, 20.848], [5.548, 9.035, 24.584], [9.002, 5.523, 12.282], [0.276, 6.88, 20.434], [9.038, 8.028, 20.615], [3.799, 2.638, 24.15], [0.462, 0.334, 18.936], [3.809, 1.633, 20.466], [7.33, 0.302, 19.127], [9.153, 2.565, 16.944], [3.801, 4.107, 22.759], [7.3, 4.106, 22.768], [5.449, 4.192, 19.146], [2.057, 6.594, 24.532], [5.564, 8.035, 20.573], [0.298, 4.11, 22.772], [7.298, 2.633, 24.155], [0.585, 5.587, 18.869], [5.495, 0.228, 20.858], [9.048, 6.593, 24.54], [3.844, 6.907, 20.467], [0.315, 1.684, 20.469], [3.719, 5.585, 18.89], [7.325, 8.309, 18.743], [2.077, 5.498, 20.967], [2.052, 3.786, 24.58], [7.302, 1.381, 22.568], [5.515, 9.56, 19.106], [3.806, 6.635, 22.574], [0.291, 1.384, 22.574], [5.824, 10.454, 17.162], [5.551, 5.224, 23.056], [0.296, 9.356, 22.774], [7.301, 6.634, 22.577], [7.056, 5.612, 18.814], [3.797, 9.355, 22.767], [9.046, 3.784, 24.588], [2.108, 4.214, 19.406], [7.472, 1.274, 17.184], [3.8, 7.886, 24.161], [2.072, 9.459, 19.42], [0.298, 7.889, 24.168], [9.048, 5.225, 23.064], [2.034, 0.247, 20.967], [5.55, 1.341, 24.52], [7.298, 7.886, 24.164], [3.797, 1.38, 22.568], [9.156, 0.227, 20.873], [7.3, 9.353, 22.77], [5.55, 6.591, 24.534], [9.074, 9.497, 19.151], [0.297, 2.637, 24.158], [5.565, 2.777, 20.685], [5.549, 10.469, 23.051], [0.3, 6.636, 22.582], [9.046, 9.036, 24.592], [2.047, 10.472, 23.057], [5.546, 3.783, 24.581], [7.308, 6.916, 20.392], [3.732, 8.307, 18.844], [7.075, 2.808, 18.638], [9.055, 5.544, 20.78], [2.046, 1.345, 24.525], [9.047, 10.473, 23.058], [7.313, 1.72, 20.514], [2.051, 5.226, 23.058], [0.647, 2.955, 18.724], [9.044, 1.342, 24.531], [2.07, 8.0, 20.79], [5.497, 5.488, 20.867], [3.997, 5.462, 15.2], [6.982, 1.988, 15.408], [3.728, 3.041, 18.928], [0.68, 8.48, 13.864], [0.366, 8.351, 18.889], [5.494, 4.366, 17.107], [0.355, 1.182, 16.843], [4.183, 7.236, 13.242], [3.0, 6.83, 16.794], [9.13, 4.293, 18.56], [5.055, 3.324, 15.035], [6.602, 6.14, 16.428], [1.922, 6.668, 14.362], [8.583, 3.626, 14.792], [3.688, 0.267, 18.981], [8.979, 10.383, 17.178], [4.995, 9.789, 15.268], [9.068, 2.753, 20.43]]}, "structure_after_r2SCAN": {"cell_angstrom": [10.5, 10.5, 30.0], "elements": "O Si O Si O O Si Si O Si O Si O O O O Si O O O O Si Si O O O Si O O O O O Si O O O O Si O O O O Si O O Si Si Si O O O Si O O Si O O O O O O Si Si O O O O O Si Si Si Si O O O O O Hf O Hf O Hf O O O O Hf O O O Hf O O O Hf Hf O O O O O Hf O O O Hf O O O O O Hf Hf Hf Hf Hf Hf O O Hf O O O O Hf Hf O Hf O O Hf O Hf O O O O Hf Hf Hf O O O O O O O Pb O O Pb O Pb Th Pb Th O Pb O O Pb O", "tags": "110001111000001110101000011001101010100010010100000011001001111111111100121211121111221212211211111221221222122112122122212212122222111122121211111111111111111111", "positions_angstrom": [[2.089, 10.226, 13.272], [6.829, 2.162, 11.335], [5.775, 4.204, 5.669], [0.482, 7.724, 6.312], [7.397, 4.171, 7.679], [2.832, 3.772, 10.112], [5.529, 10.318, 10.913], [4.541, 7.757, 11.811], [6.961, 3.572, 12.149], [7.151, 4.893, 6.232], [1.87, 5.605, 8.548], [2.647, 4.184, 8.558], [4.549, 8.046, 6.57], [10.038, 4.964, 7.544], [6.852, 2.5, 9.75], [7.373, 5.172, 10.187], [6.502, 6.477, 9.867], [0.224, 9.252, 5.768], [7.604, 7.672, 9.828], [6.677, 8.81, 7.683], [5.548, 1.252, 11.681], [1.114, 0.074, 6.22], [10.056, 5.0, 5.912], [2.691, 8.866, 8.473], [0.391, 0.531, 7.589], [0.958, 4.524, 11.885], [2.394, 3.792, 11.679], [0.072, 7.45, 7.888], [1.223, 1.496, 5.439], [10.202, 5.913, 10.041], [0.149, 1.273, 12.275], [8.544, 4.627, 5.408], [2.929, 9.429, 9.971], [0.797, 4.043, 5.432], [2.468, 2.226, 12.139], [3.434, 2.932, 5.723], [6.863, 10.156, 10.013], [5.918, 7.465, 7.201], [4.088, 4.281, 7.822], [10.306, 6.548, 5.43], [5.296, 7.303, 16.442], [8.363, 1.619, 7.774], [0.286, 5.98, 8.568], [9.246, 3.343, 10.947], [2.669, 10.062, 6.274], [8.141, 4.46, 11.41], [9.507, 0.617, 8.396], [7.537, 9.067, 9.029], [5.611, 6.534, 8.493], [2.092, 7.518, 6.26], [8.942, 9.605, 8.501], [4.738, 3.371, 6.626], [8.099, 1.262, 11.828], [9.913, 1.137, 9.841], [7.131, 2.637, 8.163], [1.788, 3.089, 7.686], [9.058, 4.754, 16.795], [5.706, 2.26, 7.396], [6.842, 6.506, 6.264], [7.056, 4.528, 14.926], [4.315, 10.268, 9.876], [9.525, 1.762, 11.244], [3.4, 5.827, 13.814], [5.452, 6.668, 11.064], [3.365, 4.723, 12.598], [3.226, 8.145, 10.947], [5.402, 9.136, 12.021], [1.869, 10.452, 10.653], [1.71, 0.75, 12.109], [10.517, 5.842, 11.64], [1.808, 2.898, 6.048], [3.081, 8.616, 6.908], [0.561, 7.236, 12.135], [2.361, 8.471, 24.735], [2.373, 2.2, 21.021], [5.861, 8.469, 24.731], [9.023, 5.487, 12.298], [0.58, 6.299, 20.582], [9.323, 7.457, 20.731], [4.112, 2.072, 24.297], [0.734, -0.264, 19.068], [4.118, 1.061, 20.603], [7.635, -0.296, 19.252], [9.485, 1.951, 17.11], [4.114, 3.541, 22.906], [7.613, 3.54, 22.915], [5.735, 3.656, 19.272], [2.37, 6.028, 24.679], [5.894, 7.473, 20.699], [0.61, 3.544, 22.918], [7.61, 2.067, 24.301], [0.884, 4.986, 19.046], [5.811, -0.34, 20.992], [9.36, 6.027, 24.686], [4.144, 6.348, 20.63], [0.622, 1.084, 20.615], [4.008, 4.996, 19.123], [7.623, 7.669, 18.798], [2.369, 4.938, 21.133], [2.364, 3.22, 24.727], [7.615, 0.815, 22.715], [5.81, 8.979, 19.238], [4.119, 6.07, 22.72], [0.603, 0.818, 22.72], [6.13, 9.884, 17.27], [5.864, 4.659, 23.203], [0.608, 8.79, 22.921], [7.614, 6.068, 22.724], [7.426, 4.997, 18.996], [4.11, 8.79, 22.914], [9.359, 3.219, 24.735], [2.415, 3.629, 19.591], [7.753, 0.729, 17.291], [4.112, 7.321, 24.307], [2.367, 8.864, 19.564], [0.611, 7.323, 24.314], [9.361, 4.66, 23.21], [2.337, -0.328, 21.098], [5.862, 0.776, 24.667], [7.611, 7.32, 24.311], [4.11, 0.815, 22.715], [9.467, -0.369, 21.012], [7.613, 8.787, 22.916], [5.862, 6.026, 24.68], [9.376, 8.92, 19.273], [0.609, 2.072, 24.305], [5.865, 2.216, 20.822], [5.862, 9.903, 23.198], [0.613, 6.07, 22.729], [9.359, 8.471, 24.739], [2.359, 9.907, 23.204], [5.858, 3.218, 24.727], [7.621, 6.323, 20.552], [4.028, 7.719, 19.0], [7.317, 2.232, 18.723], [9.378, 4.966, 20.95], [2.359, 0.78, 24.671], [9.359, 9.907, 23.204], [7.581, 1.125, 20.65], [2.364, 4.66, 23.205], [0.956, 2.353, 18.922], [9.357, 0.777, 24.678], [2.365, 7.439, 20.948], [5.822, 4.924, 21.011], [4.162, 5.103, 15.037], [7.256, 1.595, 15.604], [4.038, 2.461, 19.06], [0.867, 8.335, 13.939], [0.668, 7.757, 19.03], [5.661, 4.139, 17.245], [0.631, 0.533, 16.938], [4.227, 7.147, 13.257], [3.356, 6.147, 16.877], [9.471, 3.662, 18.753], [5.364, 3.082, 15.163], [7.087, 5.797, 16.748], [2.094, 6.498, 14.502], [8.866, 3.197, 14.977], [4.005, -0.317, 19.116], [9.248, 9.77, 17.276], [5.084, 9.249, 15.5], [9.348, 2.14, 20.559]]}, "run_times": ["melt and quench of 2 cells with the learned potential PET-MAD, 64 runs (162 atoms): 2,107 to 6,017 s each on 4 vCPUs (AMD EPYC, Intel Xeon).", "r²SCAN relaxation, 128 runs (162 atoms): 150 to 1,161 s each on 16 vCPUs (AMD EPYC, Intel Xeon).", "HSE06 single point, 4 runs (162 atoms): 513 to 1,019 s each on 16 vCPUs (AMD EPYC, Intel Xeon)."]}